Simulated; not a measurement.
{"formula": "C5H11CuNO7S", "space_group": "P2_1", "property": "effective masses", "method": {"name": "r²SCAN+rVV10 without spin–orbit coupling or phonons, as the bare bands' conductivity masses, averaged over each edge's carriers at 300 K", "program": "The DFT code and BoltzTraP2 26.3.1", "known_error": "We have no test on magnets or on bands as narrow as its electrons' and holes', whose masses depend strongly on the functional, and whose real carriers often hop as small polarons."}, "notes": ["A carrier's mass is the harmonic mean over directions.", "The distance to the next band is the least at one k-point, among the states within 0.1 eV of the edge.", "The moments are held in their order, which a real crystal may have lost at 300 K. Another order, even of nearly the same energy, can halve or double a heavy mass.", "Values are capped at 50 mₑ. A heavier mass is only rough, and the interpolation's noise can make it far too light.", "The remaining notes are on the crystal's structure and ground state.", "r²SCAN binds monovalent Cu in oxides too weakly against divalent Cu and the metal, by about 0.1 eV for each Cu atom in our test against measurement. So it makes Cu₂O unstable against CuO and Cu, though the real one is stable.", "Without a U, the gap in r²SCAN+rVV10 of a compound with moments on an open d shell can be several times too narrow.", "r²SCAN+rVV10 can choose the wrong magnetic order, or give one to a crystal that really has none."], "caution": "Some of these results are doubtful; see the notes after them.", "structure": {"cell": {"a": 5.051, "b": 9.686, "c": 9.773, "beta": 103.14}, "sites": [["N", "2a", 0.1673, -0.0002, 0.2549], ["H", "2a", 0.0512, 0.9467, 0.0423], ["H", "2a", 0.3336, 0.6543, 0.2695], ["H", "2a", 0.2033, 0.3439, 0.2119], ["H", "2a", 0.1851, 0.105, 0.7632], ["H", "2a", 0.3359, 0.9458, 0.2434], ["H", "2a", 0.1944, 0.6393, 0.3974], ["H", "2a", 0.3531, 0.9603, 0.6299], ["H", "2a", 0.3925, 0.2254, 0.1322], ["H", "2a", 0.4159, 0.0199, 0.8637], ["H", "2a", 0.4664, 0.1338, 0.3644], ["H", "2a", 0.4718, 0.3739, 0.463], ["Cu", "2a", 0.0132, 0.891, 0.3932], ["C", "2a", 0.0331, 0.5029, 0.8806], ["C", "2a", 0.0916, 0.1887, 0.4141], ["C", "2a", 0.2217, 0.2361, 0.1826], ["C", "2a", 0.2529, 0.1391, 0.3087], ["C", "2a", 0.3034, 0.4398, 0.8712], ["O", "2a", 0.0946, 0.6168, 0.5599], ["O", "2a", 0.1692, 0.3045, 0.4721], ["O", "2a", 0.1678, 0.6741, 0.3014], ["O", "2a", 0.3163, 0.3812, 0.7555], ["O", "2a", 0.3534, 0.9189, 0.5367], ["O", "2a", 0.3589, 0.0582, 0.7683], ["O", "2a", 0.5, 0.4494, 0.9728], ["S", "2a", 0.0949, 0.6836, 0.9341]], "relaxed_in": "r²SCAN+rVV10", "starting_structure": "a measured one from the Crystallography Open Database"}, "values": {"electron_mass_mₑ": "over 50", "electron_masses_by_direction_mₑ": {"along b": "over 50", "at 2° from a": "over 50", "at 2° from the normal to the ab plane": "over 50"}, "electron_density_of_states_mass_mₑ": 17, "effective_density_of_conduction_states_at_300_K_per_cm3": 1.8e+21, "distance_to_the_next_conduction_band_of_its_spin_eV": 0.0, "hole_mass_mₑ": 5.7, "hole_masses_by_direction_mₑ": {"at 2° from a": 3.4, "along b": 5.2, "at 2° from the normal to the ab plane": 28}, "hole_density_of_states_mass_mₑ": 4.8, "effective_density_of_valence_states_at_300_K_per_cm3": 2.6e+20, "distance_to_the_next_valence_band_of_its_spin_eV": 0.0}, "ground_state": {"method": "r²SCAN+rVV10", "program": "dft", "energy_above_hull_meV_per_atom": 146, "magnetic_order": "antiferromagnetic"}, "notes_on_the_results": {"notes": ["Electrons: 61 mₑ along b, 95 at 2° from a and over 610 at 2° from the normal to the ab plane, with a harmonic mean of 110. Their density-of-states mass, with all bands and valleys, is 17.2 mₑ. At the edge's own wavevector, the next band of its spin lies 0.05 eV higher. Among the states within 0.1 eV of the edge, that vertical distance falls to zero.", "The gap of these bands, 1.61 eV, is well under HSE06's, 3.40, but HSE06 can overstate the gaps of such compounds, so either may be the nearer.", "The magnetic cell is twice as large as the crystal's primitive cell. That folds the bands, so the next band can be the same one, brought from another wavevector."]}, "run_times": {"this_property": ["r²SCAN+rVV10 single point with band energies, 8 runs (104 atoms, 48 k-points, spin-polarised): from 77 s (bands at 1 k-point) to 9.4 min (bands at 160 k-points) on 16 vCPUs, summing to 41 min.", "BoltzTraP2, band interpolation and Boltzmann transport (104 atoms, 20 bands, 168 irreducible k-points): 5 s on 4 vCPUs (Intel Xeon).", "Together these used 11 vCPU-hours."]}}